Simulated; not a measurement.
{"formula": "Hf7TiO16", "space_group": "P1", "property": "lattice thermal conductivity", "of": {"temperature_K": 600}, "method": {"name": "the phonons' Boltzmann equation with three-phonon, four-phonon and isotope scattering, and wave-like tunnelling between branches, on forces from r²SCAN", "program": "The DFT code, phono3py 4.13 and FourPhonon 1.3, with our own scripts for the force constants", "known_error": "In our test of r²SCAN near 300 K on 7 crystals with such strongly damped phonons, it was typically a factor of 1.4 from the measured value, and mostly too low."}, "notes": ["The conductivity is the ordered model's. Scattering by disorder is left out, so the disordered alloy's may be several times lower, above all where it mixes unlike masses.", "The conductivity is a mean over directions, for the perfect lattice as it is at 0 K, whether or not that survives to this temperature.", "The force constants were fitted to the forces in 296 randomly displaced supercells, with Born charges found by perturbation theory with r²SCAN.", "The strongest bonds set the cubic forces' share, which says little of a loosely held atom.", "The carriers' medians are weighted by the heat that each mode carries, and that of the free path needn't be the product of the other two. These medians follow whichever modes still carry the heat, so more scattering can raise them.", "Branches are counted from the lowest at each wavevector.", "The phonons' mesh has 245 wavevectors, and a listed mode's share of the heat is that of all its equivalent wavevectors together. The modes nearest Γ also stand for the longer waves that the mesh misses, so their shares, and those of the lowest frequencies, depend on the mesh.", "Tunnelling between branches is in the conductivity, and is left out of the shares of the heat and of the medians. Tunnelling isn't calculated again for any figure in grains, with one isotope or without four-phonon scattering.", "The grains' walls are taken to scatter every phonon.", "Wavevectors q are in the reciprocal axes of the conventional cell.", "The values leave out spin–orbit coupling.", "The remaining notes are on the crystal's structure and ground state.", "In a wide-gap oxide of Ti, V, Nb, Ta, Mo or W, the gap in r²SCAN is typically 0 to 15% below the measured edge of absorption, by our tests."], "caution": "Some of these results are doubtful; see the notes after them.", "structure": {"cell": {"a": 7.06, "b": 7.124, "c": 7.235, "alpha": 118.87, "beta": 119.17, "gamma": 90.49}, "sites": [["Hf", "1a", 0, 0, 0], ["Hf", "1a", 0.0075, 0.5163, 0.0634], ["Hf", "1a", 0.0269, 0.5351, 0.5632], ["Hf", "1a", 0.4781, 0.4805, 0.4979], ["Hf", "1a", 0.4913, 0.5043, 0.9958], ["Hf", "1a", 0.5164, 0.0303, 0.5565], ["Hf", "1a", 0.9709, 0.9864, 0.4948], ["Ti", "1a", 0.5167, 0.0335, 0.071], ["O", "1a", 0.0901, 0.3517, 0.2545], ["O", "1a", 0.1578, 0.5201, 0.8902], ["O", "1a", 0.1704, 0.915, 0.8098], ["O", "1a", 0.2937, 0.1664, 0.6597], ["O", "1a", 0.3516, 0.706, 0.3921], ["O", "1a", 0.3646, 0.1249, 0.3001], ["O", "1a", 0.3793, 0.6273, 0.7487], ["O", "1a", 0.4819, 0.3355, 0.1593], ["O", "1a", 0.5891, 0.8594, 0.2433], ["O", "1a", 0.6491, 0.0246, 0.9026], ["O", "1a", 0.6568, 0.4096, 0.7998], ["O", "1a", 0.8001, 0.6686, 0.6678], ["O", "1a", 0.8363, 0.2129, 0.3938], ["O", "1a", 0.8638, 0.6293, 0.3029], ["O", "1a", 0.8755, 0.1294, 0.7555], ["O", "1a", 0.9851, 0.8443, 0.1669]], "relaxed_in": "r²SCAN", "starting_structure": "an ordered model of a disordered alloy, made by putting other elements into a structure from the Materials Project or the Crystallography Open Database and relaxing it with the learned potential PET-OMat"}, "values": {"conductivity_W_per_m_K": 2.7, "conductivity_by_axis_W_per_m_K": {"a": 2.8, "b": 2.8, "c": 2.5}, "principal_conductivities_W_per_m_K": [2.4, 2.6, 3.1], "isotopically_pure_conductivity_W_per_m_K": 2.7, "conductivity_in_100_nm_grains_W_per_m_K": 2.4, "lattice_thermal_diffusivity_mm2_per_s": 0.78, "isochoric_heat_capacity_MJ_per_m3_K": 3.48, "heat_carriers": {"median_free_path_nm": 14, "median_speed_km_per_s": 2.9, "median_lifetime_ps": 4.1, "percent_of_heat_capacity_that_carries_half_the_heat": 0.48}, "frequency_below_which_heat_is_carried_cm-1": {"50%": 59, "90%": 242}, "percent_of_heat_by_frequency_cm-1": {"0 to 50": 40, "50 to 100": 34, "100 to 150": 8, "150 to 200": 6, "200 to 250": 2, "250 to 300": 1, "300 to 350": 1, "350 to 400": 1, "400 to 450": 1, "450 to 500": 1, "over 500": 4}, "percent_of_heat_by_branch": {"1": 22, "2": 36, "3": 14, "4": 2, "5": 1, "6": 1, "7 to 72": 25}, "modes_that_carry_the_most_heat": [{"branch": 2, "at": "q = (0, 1/7, 0)", "equivalent_wavevectors": 2, "frequency_cm-1": 28, "speed_km_per_s": 3.5, "lifetime_ps": 30, "percent_of_heat": 4.6}, {"branch": 2, "at": "q = (1/7, 0, 0)", "equivalent_wavevectors": 2, "frequency_cm-1": 28, "speed_km_per_s": 3.5, "lifetime_ps": 27, "percent_of_heat": 3.9}, {"branch": 3, "at": "q = (1/7, −1/7, 0)", "equivalent_wavevectors": 2, "frequency_cm-1": 59, "speed_km_per_s": 5.9, "lifetime_ps": 7.2, "percent_of_heat": 3.2}, {"branch": 2, "at": "q = (1/7, 0, −1/5)", "equivalent_wavevectors": 2, "frequency_cm-1": 36, "speed_km_per_s": 3.4, "lifetime_ps": 16, "percent_of_heat": 2.6}, {"branch": 1, "at": "q = (1/7, 0, 0)", "equivalent_wavevectors": 2, "frequency_cm-1": 27, "speed_km_per_s": 3.2, "lifetime_ps": 20, "percent_of_heat": 2.5}, {"branch": 3, "at": "q = (1/7, 0, 0)", "equivalent_wavevectors": 2, "frequency_cm-1": 48, "speed_km_per_s": 5.8, "lifetime_ps": 5.8, "percent_of_heat": 2.4}, {"branch": 2, "at": "q = (0, 1/7, −1/5)", "equivalent_wavevectors": 2, "frequency_cm-1": 36, "speed_km_per_s": 3.3, "lifetime_ps": 14, "percent_of_heat": 2.1}, {"branch": 1, "at": "q = (0, 1/7, −1/5)", "equivalent_wavevectors": 2, "frequency_cm-1": 34, "speed_km_per_s": 3.2, "lifetime_ps": 14, "percent_of_heat": 2.1}], "heat_capacity_weighted_anharmonic_linewidth_percent_of_frequency": 5.2, "cubic_forces_at_classical_thermal_displacements_percent_of_harmonic": 17, "four_phonon_percent_of_heat_carrying_phonons_scattering": 14, "tunnelling_percent_of_conductivity": 36}, "ground_state": {"method": "r²SCAN", "program": "dft", "energy_above_hull_meV_per_atom": 38, "magnetic_order": "none"}, "notes_on_the_results": {"notes": ["The direction of the lowest principal value lies 19° from the normal to a and b.", "The conductivity would be 12% higher without four-phonon scattering, and unchanged in the relaxation-time approximation.", "Our own correction for the longest sound waves, which phono3py's mesh samples poorly, gives 12% of the conductivity.", "At 600 K its phonons are strongly damped. Heat then also shifts their frequencies, which is left out, and can change the value by a third or more.", "A separate calculation of its harmonic spectrum, by frozen waves, found no imaginary mode at its own wavevectors."]}, "run_times": {"this_property": ["Drawing of randomly displaced supercells: 8 s on 4 vCPUs (AMD EPYC).", "r²SCAN single point, 170 runs: from 10 s (120 atoms, 2 k-points) to 56 s (120 atoms, 9 k-points) on 16 vCPUs (AMD EPYC), summing to 57 min.", "r²SCAN single point, 130 runs: from 17 s to 39 s (both of those: 96 atoms, 2 k-points) on 4 vCPUs, summing to 63 min.", "r²SCAN DFPT permittivity and Born charges with their ground state (24 atoms, 48 k-points, 48-point k-mesh for the density and further k-points of its own for the field's response): 34 s on 16 vCPUs (AMD EPYC).", "phono3py and FourPhonon, phonon Boltzmann transport with three-phonon scattering and randomly sampled four-phonon processes, after a fit of force constants to given forces (24 atoms, 245 three-phonon q-points): 1.7 h on 16 vCPUs (AMD EPYC).", "Together these used 47 vCPU-hours."]}}